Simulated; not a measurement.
{"property": "core-level binding energies and their shifts (XPS)", "surface": "amorphous HfO₂ with 6.7 OH per nm²", "species": "AlCl3 (aluminium trichloride), adsorbed whole. Its Al is bonded to 1 O of the surface; 1 of its Cl is bonded to 1 Hf of the surface. It accepts 2 hydrogen bonds. Within the slab 1 O–H bond opened and 1 O–H bond formed.", "structure_from": "r²SCAN+rVV10 in our DFT code relaxed it, after a search with a learned potential. It's the lowest structure found in which the adsorbate stays whole, and its reactions, which may lead lower, weren't searched for. In that functional it lies at -2.95 eV from the clean slab and the free adsorbate.", "series": ["Core levels after adsorption of the methylaluminium chlorides on amorphous HfO₂ with 6.7 OH per nm², changing the number of Cl", "Core levels after adsorption of compounds of Al on amorphous HfO₂ with 6.7 OH per nm², changing the ligands", "Core levels after adsorption of the compounds MCl3 on amorphous HfO₂ with 6.7 OH per nm², changing the central atom M", "Core levels after adsorption of AlCl3 on hydroxylated amorphous oxides, changing the oxide", "Core levels after adsorption of AlCl3 on hydroxylated HfO₂, changing its form and face", "Core levels after adsorption of AlCl3 on amorphous HfO₂, changing how the surface is ended"], "slab": "The slab was cut from a glass that the learned potential PET-MAD-S 1.6 quenched from the melt, and that r²SCAN+rVV10 relaxed to zero stress. Its lower part is held, and carries three split water molecules. That potential placed the water, and annealed the slab, and r²SCAN+rVV10 then chose among several forms. Here its cell has 63 O, 28 Hf, 14 H, Al and 3 Cl in all, on 1.19 nm², which makes 0.84 of the added species per nm². This is one patch of 1.2 nm² of one glass, whose sites differ from each other and from other patches'.", "definition": "A binding energy is the energy that takes one electron out of that atom's core shell, with the other electrons relaxed and the nuclei held, as in the main line of an X-ray photoelectron spectrum (XPS). It counts from the clean face's vacuum level, with the substrate's own lines held where they are on the clean face, as spectra are aligned in practice. A measured spectrum counts from the sample's Fermi level, and so lies several eV lower, so it's the distances between the lines here, the substrate's included, that compare with one. A shift is this line less the other, so that a positive one is a higher binding energy. Its initial-state part is the change in the depth of the shell's Kohn–Sham level without a hole, and its final-state part is the rest, which is negative where the hole is better screened. Satellites, multiplets and vibrations are left out.", "method": "Plane-wave PAW DFT in VASP 6.6.1, in r²SCAN, HSE06 and PBEsol, all on that one structure, with a cutoff of 450 eV, real-space projectors, Gaussian smearing of 0.05 eV, the Γ point, and the Coulomb kernel cut off across the vacuum. The PAW files are O, Hf_sv_GW, H, Al_GW and Cl_GW. Each energy is the difference of two self-consistent total energies, with and without the hole (ΔSCF). The hole is spherical and has no spin, and the rest of the core is frozen. The runs have no spin. The electron leaves the slab. Our own classical correction turns the thin slab, with a hole in every cell, into a thick solid with one hole. It treats the hole as a charge in a layered dielectric (after Komsa and Pasquarello, Phys. Rev. Lett. 110, 095505, 2013), whose permittivity is the slab's own answer to a field in r²SCAN. With a hole the bands' fillings are held, with few or no empty bands, so VASP's warnings of too few bands and of their order are expected. The energy is minimised until a step gains under 3 meV, or for at most 16 steps (twice, if those still gain over 30), in PBEsol from the ground state's orbitals, and then in each other functional from the last one's. That aims at the state which grows out of the ground state, though where the hole pulls an empty level down, electrons can drift into it. Charges are Bader's, from critic2, and count the hole's own. They're only a rough guide to a shift, since a hole makes its atom's basin swell, and the border between two atoms of one element moves easily. So a species' gain of Bader electrons overstates what the hole draws from the slab, most of all where its atom is bonded to the surface. A bond here is a distance within about 0.4 Å of the sum of two covalent radii.", "scale": "The calculation gives only differences, so each functional is made to match one measured line of each element, which no shift depends on: Al 2p3/2 at 72.7 eV from the Fermi level in aluminium (as given by Preobrajenski et al., 2021), with HSE06 made to match r²SCAN on AlCl3 gas instead; Cl 2p3/2 at 207.39 eV in HCl gas (as given by Beach, 1985); Hf 4f7/2 at 14.2 eV from the Fermi level in hafnium (as given by the X-Ray Data Booklet), with HSE06 made to match r²SCAN on HfCl4 gas instead; O 1s at 539.9 eV in H2O gas (as given by Ozaki et al., 2016). ", "known_errors": "Our lab check was on OH, water and small molecules on oxides, half of them on TiO₂. r²SCAN missed 14 measured shifts between two lines of one element in one sample by 0.30 eV on average, or 11% of their mean size (HSE06 by 0.31 eV and PBEsol by 0.29 eV), and by 1.1 at most, and had the right sign in 14 of the 14 of 0.2 eV or more. It missed 4 distances between lines of unlike elements by 0.34 eV on average, or 0.16% (HSE06 by 0.26 eV and PBEsol by 0.53 eV), and by 0.5 at most. That met our own marks. It had no case like this one, with such a species on this sort of substrate, so these values' errors may be larger. A transition metal's own line in a compound is less sure: r²SCAN missed 6 measured shifts of Ti, Cr, Fe and Co between gases by 0.45 eV on average, or 18% (HSE06 by 0.30 eV). The scale of Al and Hf is set in a metallic crystal, and carries over to other materials less well. On such scales r²SCAN's binding energies of gases were off from measurements by -0.1 to +0.1 eV for Sn, -1.2 to -0.3 eV for Ti, -1.1 to -0.3 eV for Cr, +0.3 to +0.4 eV for Fe and +0.2 to +0.9 eV for Co (at most 0.3%), and no other element was tested. A distance between such a line and another element's has that error too, and shifts between like compounds should be surer. On the molecules by which we chose the PAW files, r²SCAN's shifts differed on average from those of all-electron PySCF, whose whole core relaxes, by 0.15 eV for Al (6%; 6 molecules; 0.09 eV in the final-state part alone), 0.09 eV for Cl (3%; 7 molecules; 0.03 eV in the final-state part alone), 0.04 eV for Hf (2%; 3 molecules; 0.25 eV in the final-state part alone) and 0.03 eV for O (2%; 8 molecules; 0.05 eV in the final-state part alone). In tests on a few insulators and semiconductors, a line moved by 0.03 eV on average and 0.16 at most with the holes twice as far apart, at the same coverage (21 holes, in PBEsol); by 0.03 eV on average and 0.10 at most with a thicker slab (9 holes, in PBEsol); by 0.01 eV on average and 0.08 at most with a finer k-mesh (15 holes, in PBEsol); by 0.03 eV on average and 0.13 at most with a cutoff of 600 eV and exact projectors (9 holes, in r²SCAN). Between our thin slabs of one compound, the distance of the substrate's own lines from each other varies by up to about 0.4 eV (0.7 in SrTiO₃). No shift of a surface species from a free molecule was checked against measurements, and such a one also has the error of the face's vacuum level. The lines are for this coverage, and include the field of the species in the other cells. In three PBEsol tests outside metals, a quarter of the coverage moved a line by 0.14 to 0.37 eV, or 14 to 27% of the species' change to the vacuum level. A line also depends on its structure: bonds 0.02 Å shorter moved one molecule's Hf 4f by 0.22 eV.", "substrate": {"about": "Its own lines are of a hole on one atom near the clean slab's middle, which is only 6 Å under its outermost atoms, moved by their initial-state shifts to the mean of that element's atoms there.", "binding_energy_eV": {"Hf 4f7/2": {"r²SCAN": 20.53, "HSE06": 20.5, "PBEsol": 20.19}, "O 1s": {"r²SCAN": 534.35, "HSE06": 534.35, "PBEsol": 534.51}}, "standard_deviation_of_those_atoms'_levels_in_r²SCAN_eV": {"Hf": 0.2, "O": 0.3}, "electronic_permittivity_in_the_slab's_middle_in_r²SCAN": 4.4, "change_of_the_vacuum_level_from_the_clean_face's_in_r²SCAN_eV": 0.71}, "lines": [{"line": "Al 2p3/2", "atom": "Al1", "which_is": "Al in AlCl3, bonded to 3 Cl, and to O of the surface", "atoms_like_it_with_itself": 1, "bond_lengths_ang": {"Cl": [2.13, 2.15, 2.18], "surface O": [1.75]}, "height_over_the_clean_face's_outermost_heavy_atom_ang": -0.1, "binding_energy_eV": {"r²SCAN": 79.52, "HSE06": 79.5, "PBEsol": 79.25}, "shifts": [{"from": "free AlCl3's Al bonded to 3 Cl", "eV": {"r²SCAN": -3.12, "HSE06": -3.14, "PBEsol": -3.16}, "initial-state_part_in_r²SCAN_eV": -1.88, "final-state_part_in_r²SCAN_eV": -1.24}], "in_r²SCAN": {"bader_charge_without_and_with_the_hole_e": [2.41, 2.65], "species'_gain_of_bader_electrons_with_the_hole": 0.21, "correction_for_the_hole's_images_already_included_eV": 2.87}}, {"line": "Cl 2p3/2", "atom": "Cl2", "which_is": "Cl in AlCl3, bonded to Al, and to Hf of the surface", "atoms_like_it_with_itself": 1, "bond_lengths_ang": {"Al": [2.18], "surface Hf": [3.03]}, "height_over_the_clean_face's_outermost_heavy_atom_ang": -0.9, "binding_energy_eV": {"r²SCAN": 203.77, "HSE06": 203.77, "PBEsol": 203.72}, "shifts": [{"from": "free AlCl3's Cl bonded to Al", "eV": {"r²SCAN": -2.66, "HSE06": -2.66, "PBEsol": -2.72}, "initial-state_part_in_r²SCAN_eV": -1.28, "final-state_part_in_r²SCAN_eV": -1.38}], "in_r²SCAN": {"bader_charge_without_and_with_the_hole_e": [-0.81, -0.01], "species'_gain_of_bader_electrons_with_the_hole": 0.12, "correction_for_the_hole's_images_already_included_eV": 2.77}}, {"line": "Cl 2p3/2", "atom": "Cl3", "which_is": "Cl in AlCl3, bonded to Al", "atoms_like_it_with_itself": 2, "bond_lengths_ang": {"Al": [2.13]}, "hydrogen_bonds": ["accepted from O, 2.29 Å from the H"], "height_over_the_clean_face's_outermost_heavy_atom_ang": 1.4, "binding_energy_eV": {"r²SCAN": 204.14, "HSE06": 204.14, "PBEsol": 204.12}, "shifts": [{"from": "free AlCl3's Cl bonded to Al", "eV": {"r²SCAN": -2.29, "HSE06": -2.28, "PBEsol": -2.32}, "initial-state_part_in_r²SCAN_eV": -1.2, "final-state_part_in_r²SCAN_eV": -1.09}], "in_r²SCAN": {"bader_charge_without_and_with_the_hole_e": [-0.81, 0.02], "species'_gain_of_bader_electrons_with_the_hole": 0.11, "correction_for_the_hole's_images_already_included_eV": 3.05}}, {"line": "Hf 4f7/2", "atom": "Hf4", "which_is": "surface Hf bonded to 6 O, and to Cl of the species", "atoms_like_it_with_itself": 1, "bond_lengths_ang": {"O": [1.98, 2.05, 2.07, 2.11, 2.2, 2.36], "species Cl": [3.03]}, "height_over_the_clean_face's_outermost_heavy_atom_ang": -3.3, "binding_energy_eV": {"r²SCAN": 20.86, "HSE06": 20.85, "PBEsol": 20.5}, "shifts": [{"from": "the substrate's own line", "eV": {"r²SCAN": 0.33, "HSE06": 0.35, "PBEsol": 0.31}, "initial-state_part_in_r²SCAN_eV": 0.3, "final-state_part_in_r²SCAN_eV": 0.03}], "in_r²SCAN": {"bader_charge_without_and_with_the_hole_e": [2.6, 2.73], "correction_for_the_hole's_images_already_included_eV": 2.46}}, {"line": "O 1s", "atom": "O5", "which_is": "surface O bonded to 2 Hf, and to Al of the species", "atoms_like_it_with_itself": 1, "bond_lengths_ang": {"Hf": [2.11, 2.2], "species Al": [1.75]}, "height_over_the_clean_face's_outermost_heavy_atom_ang": -1.6, "binding_energy_eV": {"r²SCAN": 535.27, "HSE06": 535.28, "PBEsol": 535.32}, "shifts": [{"from": "the substrate's own line", "eV": {"r²SCAN": 0.92, "HSE06": 0.93, "PBEsol": 0.81}, "initial-state_part_in_r²SCAN_eV": 0.49, "final-state_part_in_r²SCAN_eV": 0.43}], "in_r²SCAN": {"bader_charge_without_and_with_the_hole_e": [-1.48, -0.86], "correction_for_the_hole's_images_already_included_eV": 2.64}}, {"line": "O 1s", "atom": "O6", "which_is": "surface O bonded to 2 H and Hf", "atoms_like_it_with_itself": 1, "bond_lengths_ang": {"H": [0.98, 1.03], "Hf": [2.14]}, "hydrogen_bonds": ["donated to O, 1.53 Å from the H", "donated to Cl, 2.12 Å from the H"], "height_over_the_clean_face's_outermost_heavy_atom_ang": -1.2, "binding_energy_eV": {"r²SCAN": 537.68, "HSE06": 537.69, "PBEsol": 537.56}, "shifts": [{"from": "the substrate's own line", "eV": {"r²SCAN": 3.33, "HSE06": 3.34, "PBEsol": 3.05}, "initial-state_part_in_r²SCAN_eV": 1.79, "final-state_part_in_r²SCAN_eV": 1.54}], "in_r²SCAN": {"bader_charge_without_and_with_the_hole_e": [-1.38, null], "correction_for_the_hole's_images_already_included_eV": 2.7}}], "agreement_of_the_functionals": {"shifts_whose_sign_they_agree_on": 6, "shifts_whose_sign_they_disagree_on": 0, "their_mean_span": "0.10 eV, or 5% of the shifts' mean size"}, "clean_face's_top_atoms'_binding_energies_in_r²SCAN_eV": ["O bonded to H and 2 Hf, 2.6 Å deep: 535.39", "O bonded to H and 2 Hf, 1.3 Å deep: 536.52", "Hf bonded to 6 O, 3.3 Å deep: 20.79", "O bonded to H and Hf, 1.5 Å deep: 535.20", "Hf bonded to 7 O, 3.3 Å deep: 20.74", "O bonded to 3 Hf, 3.4 Å deep: 534.43", "O bonded to 4 Hf, 3.5 Å deep: 533.94", "O bonded to 4 Hf, 3.2 Å deep: 534.44"], "structure": {"about": "In Å, with z along the outward normal. The atoms with lines are numbered, and the rest of the species and the slab's nearest atoms follow.", "cell_ang": [[11.045, 0.0, 0.0], [-0.301, 10.819, 0.0], [0.0, 0.0, 24.0]], "atoms": ["Al1 0.00 0.00 0.00", "Cl2 1.48 1.41 -0.74", "Cl3 -1.21 0.81 1.56", "Hf4 0.47 -0.15 -3.14", "O5 -0.86 -0.27 -1.50", "O6 -0.25 -4.04 -1.03", "Cl 1.02 -1.78 0.65", "H 0.10 -3.31 -0.47", "H -0.96 -4.60 -0.53", "O -0.41 -0.72 -4.80", "O 1.43 1.38 -4.11", "O 2.47 -0.68 -3.02", "Hf 0.36 -4.55 -3.02", "O -0.93 1.53 -3.37", "Hf -2.50 0.98 -2.27", "H -1.99 2.37 0.08", "O 0.76 -2.48 -3.42", "O -1.28 -5.77 -2.59", "O -2.00 -5.57 0.04", "H -1.50 -6.09 0.67", "O -2.97 -0.25 -3.80", "O -2.35 2.51 -0.81", "O 2.38 -4.36 -2.72", "O -4.04 -0.44 -1.64", "Hf 3.36 0.70 -4.37", "Hf 0.05 2.77 -4.75", "Hf 0.26 -2.47 -5.58", "H -1.38 -6.21 -3.52", "Hf 3.04 -2.58 -3.57", "O -0.57 1.46 -6.14"]}, "run_times": ["the ground state of a slab in VASP, in PBEsol and then r²SCAN and then HSE06, with its answer to a field (109 atoms): 2,157 s on 16 vCPUs (AMD EPYC).", "a core hole of a slab in VASP, in PBEsol and then r²SCAN and then HSE06, 6 runs (109 atoms): 1,193 to 1,643 s each on 16 vCPUs (AMD EPYC, Intel Xeon)."]}